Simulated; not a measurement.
{"formula": "Co4Al13", "space_group": "C2/m", "property": "relaxed structure and formation energy", "method": {"name": "r²SCAN", "program": "dft", "known_error": "On alloys and other crystals with few anions or none in our tests, it missed measured formation enthalpies by 0.05 eV per atom and volumes by 1.5% on average. Its competing phases and elements may have used any of our builds. Put on one zero, their energies agreed within 0.13 meV per atom in nine of ten, but about one magnetic run in fifty ended in another state."}, "notes": ["A learned potential took the relaxation's first steps, and DFT finished it. No distortion of lower symmetry was looked for, except any that an order of spins or orbitals brings, so the crystal may be unstable against one.", "The hull is built from a list of measured and predicted phases of these elements, in the same method. Most of those were relaxed by a learned potential and then loosely by DFT, which in a few left the potential's cell as it was.", "In our tests the cohesive energies of 22 transition metals missed by 0.4 eV per atom on average, and a compound carries its elements' errors in proportion.", "The states at the Fermi level are averaged over about 0.1 eV.", "A label such as Co1 counts that element's sites, in the structure's order.", "The formation energy is relative to ferromagnetic fcc Co (lower in r²SCAN than its usual form) and fcc Al.", "r²SCAN puts the magnetic metals Cr, Fe and Co too low in energy beside many of their compounds, so one that has been made can seem unstable, most of all where that element is among its competing phases. In our tests, the formation energies of CoSb, Co₂P, Zr₂Co, HfCo₂, FeGe, FeSi and Cr₃Si lay about 0.1 to 0.2 eV per atom above measured ones, but those of Pt's alloys with Cr or Fe (CrPt₃, FePt, FePt₃ and Fe₃Pt) lay about as far below."], "values": {"formation_energy_eV_per_atom": -0.343, "energy_above_hull_meV_per_atom": 5, "cohesive_energy_eV_per_atom": 4.2, "band_gap_eV": 0.0, "states_at_fermi_level_per_eV_per_atom": 0.31, "unenhanced_sommerfeld_coefficient_mJ_per_K2_per_mol_of_atoms": 0.72, "density_g_per_cm3": 4.09, "volume_Å3_per_atom": 14.02, "magnetic_order": "none", "dimensions_of_bonding": 3, "is_polar": false, "nearest_neighbours_Å": {"Co–Al": 2.26}, "neighbours": {"Co1, Co2 and Co3": "10 Al at 2.32 to 2.74 Å", "Co4": "11 Al at 2.43 to 2.88 Å", "Co5": "9 Al at 2.26 to 2.63 Å", "Al1, Al6 and Al7": "2 Co at 2.32 to 2.48 Å and 10 Al at 2.67 to 3.04 Å", "Al2": "4 Co (2 at 2.49 and 2 at 2.50 Å) and 8 Al (4 at 2.71, 2 at 2.86 and 2 at 2.89 Å)", "Al3": "3 Co (1 at 2.43, 1 at 2.45 and 1 at 2.49 Å) and 7 Al (1 at 2.64, 2 at 2.82 and 4 at 2.86 Å)", "Al4": "2 Co at 2.26 Å (173° apart) and 11 Al at 2.87 to 3.13 Å", "Al5": "4 Co (2 at 2.43, 1 at 2.66 and 1 at 2.71 Å) and 8 Al at 2.64 to 3.03 Å", "Al8": "4 Co (1 at 2.42, 2 at 2.47 and 1 at 2.88 Å) and 8 Al at 2.48 to 3.03 Å", "Al9": "4 Co (1 at 2.45, 1 at 2.57 and 2 at 2.63 Å) and 7 Al at 2.48 to 2.79 Å", "Al10": "3 Co (1 at 2.47, 1 at 2.53 and 1 at 2.54 Å) and 7 Al at 2.59 to 2.89 Å", "Al11": "3 Co (1 at 2.45, 1 at 2.47 and 1 at 2.55 Å) and 9 Al at 2.69 to 3.07 Å", "Al12, Al14 and Al15": "3 Co at 2.45 to 2.74 Å and 9 Al at 2.61 to 3.13 Å", "Al13": "3 Co (1 at 2.39, 1 at 2.47 and 1 at 2.81 Å) and 9 Al at 2.63 to 3.07 Å"}, "shortest_distances_of_other_pairs_Å": {"Co–Co": 2.87}, "lowest_mixture_of_other_formulas": [{"formula": "CoAl3", "space_group": "P6_3/mmc", "share_of_atoms": 0.784, "formation_energy_eV_per_atom": -0.366, "structure_is_by_analogy": true}, {"formula": "Co2Al9", "space_group": "P2_1/c", "share_of_atoms": 0.216, "formation_energy_eV_per_atom": -0.283, "structure_is_from": "the Materials Project"}], "energy_above_that_mixture_meV_per_atom": 5}, "measured": ["Measured on Al13Co4 (orthorhombic, Pmn21): density 3.962 g/cm³ (single crystal).", "Measured on Al13Co4 (Pmn21): volume 14.27 Å³/atom (diffraction)."], "structure": {"cell": {"a": 15.029, "b": 8.127, "c": 12.293, "beta": 107.75}, "sites": [["Co", "4i", 0.0997, 0, 0.5179], ["Co", "4i", 0.102, 0, 0.8752], ["Co", "4i", 0.4092, 0, 0.5158], ["Co", "4i", 0.4169, 0, 0.1152], ["Co", "8j", 0.1775, 0.2771, 0.2212], ["Al", "2a", 0, 0, 0], ["Al", "4h", 0, 0.2502, 0.5], ["Al", "4i", 0.0252, 0, 0.6699], ["Al", "4i", 0.1683, 0, 0.2135], ["Al", "4i", 0.2094, 0, 0.7335], ["Al", "4i", 0.2558, 0, 0.524], ["Al", "4i", 0.2621, 0, 0.9775], ["Al", "4i", 0.4043, 0, 0.7106], ["Al", "4i", 0.4224, 0, 0.9181], ["Al", "4i", 0.4354, 0, 0.3267], ["Al", "8j", 0.0076, 0.2321, 0.1716], ["Al", "8j", 0.1299, 0.2134, 0.3901], ["Al", "8j", 0.1375, 0.2182, 0.0218], ["Al", "8j", 0.178, 0.2793, 0.832], ["Al", "8j", 0.1847, 0.2792, 0.6129]], "relaxed_in": "r²SCAN", "before_relaxation": {"source": "a calculated one from the Alexandria database", "space_group": "C2/m", "cell": {"a": 15.119, "b": 8.208, "c": 12.407, "beta": 107.75}, "sites": [["Co", "4i", 0.1001, 0, 0.5179], ["Co", "4i", 0.102, 0, 0.876], ["Co", "4i", 0.409, 0, 0.5155], ["Co", "4i", 0.4168, 0, 0.1151], ["Co", "8j", 0.1767, 0.2767, 0.2206], ["Al", "2a", 0, 0, 0], ["Al", "4h", 0, 0.2501, 0.5], ["Al", "4i", 0.0257, 0, 0.6702], ["Al", "4i", 0.1737, 0, 0.2175], ["Al", "4i", 0.2109, 0, 0.7342], ["Al", "4i", 0.2549, 0, 0.5193], ["Al", "4i", 0.2616, 0, 0.981], ["Al", "4i", 0.4028, 0, 0.7096], ["Al", "4i", 0.4225, 0, 0.9177], ["Al", "4i", 0.4353, 0, 0.3263], ["Al", "8j", 0.0075, 0.2317, 0.1725], ["Al", "8j", 0.1292, 0.2136, 0.3895], ["Al", "8j", 0.1373, 0.2194, 0.0217], ["Al", "8j", 0.1778, 0.279, 0.8313], ["Al", "8j", 0.1846, 0.2782, 0.6133]]}}, "notes_on_the_results": {"notes": ["Another structure of this formula, in space group Pnnm, is level with the crystal, and has nearly the same volume.", "No lower state came from starting with parallel or opposed spins."]}, "run_times": {"relaxation_and_ground_state": ["The learned potential PET-OMat, first guess at the structure, which DFT may not use (51 atoms): 11 s on 4 vCPUs (AMD EPYC).", "r²SCAN single point, 5 runs (51 atoms, spin-polarised): from 3 s to 5 s (both of those: 64 k-points, light settings) on one H100 GPU, summing to 21 s.", "r²SCAN single point, 11 runs (light settings): from 13 s (51 atoms, 60 k-points) to 1.8 min (51 atoms, 64 k-points, spin-polarised) on 16 vCPUs, summing to 12 min.", "r²SCAN single point, 11 runs (51 atoms): from 75 s (64 k-points, light settings) to 6.8 min (64 k-points, spin-polarised, light settings) on 4 vCPUs, summing to 28 min.", "r²SCAN relaxation (51 atoms, 72 k-points, 5 steps): 34 s on 16 vCPUs (AMD EPYC).", "r²SCAN single point with band energies (51 atoms, 72 k-points, bands at 113 k-points): 4 s on one H100 GPU.", "Together these used 5.2 vCPU-hours and 25 s of an H100."]}}